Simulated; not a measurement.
{"formula": "Zr2Pt2GaSb", "space_group": "I-42d", "property": "point defect", "of": {"defect": "O on Sb's site"}, "method": {"name": "HSE06 supercell at one k-point, with the atoms held where r²SCAN left them after a search in PBEsol, and corrected for its size", "program": "VASP 6.6.1, with our DFT code for the band gap and the permittivities, and pydefect 0.10.1 for the correction"}, "notes": ["Only the nearest neighbours are listed, so longer bonds may be left out.", "The remaining notes are on the crystal's structure and ground state.", "In an intermetallic compound, boride, carbide or silicide of a transition metal, the gap in r²SCAN can be too wide as well as too narrow.", "With spin–orbit coupling a gap in r²SCAN is usually too narrow, so it needn't be nearer the real one than the gap without."], "caution": "Some of these results are doubtful; see the notes after them.", "values": {"host_band_gap_eV": 1.4, "stable_charges": [0, -1, -2, -3], "transition_levels": [{"charges": "0/-1", "above_valence_band_eV": null, "below_conduction_band_eV": null}, {"charges": "-1/-2", "above_valence_band_eV": 1.01, "below_conduction_band_eV": 0.39}, {"charges": "-2/-3", "above_valence_band_eV": 1.15, "below_conduction_band_eV": 0.25}]}, "structure": {"cell": {"a": 6.292, "c": 12.567}, "sites": [["Zr", "8c", 0, 0, 0.2446], ["Pt", "8d", 0.2443, 0.25, 0.125], ["Ga", "4a", 0, 0, 0], ["Sb", "4b", 0, 0, 0.5]], "relaxed_in": "r²SCAN", "starting_structure": "a calculated one from the Open Quantum Materials Database"}, "ground_state": {"method": "r²SCAN", "program": "our DFT code", "energy_above_hull_meV_per_atom": 0, "magnetic_order": "none"}, "notes_on_the_results": {"notes": ["Charges from +1 to −3 were calculated, in a supercell of 60 atoms whose images lie 11.8 Å apart. There, at one mean-value k-point, away from Γ, VASP relaxed 25 defect structures with PBEsol, and then, with r²SCAN, the best at each charge that the defect held. A relaxation stops, often at its first step in the second functional, once it is predicted to gain under 4 meV more in the first or 8 meV in the second, and that gain is counted. One that runs out of steps may have up to 50 meV left. The size correction (after Kumagai and Oba) uses a static permittivity of 20.", "VASP then ran HSE06 on five of the defect's structures and on the perfect cell, with the atoms held. Those are the states that were stable in r²SCAN or might become so, and the hybrid hasn't tested any other charge. The valence-band top is the perfect cell's highest level, moved by r²SCAN's step from its k-point to the true top, and the gap of 1.4 eV is HSE06's by our DFT code. These values leave out spin–orbit coupling, which narrows the ground state's gap by 0.13 eV.", "A carrier is widely spread in the hybrid. In so small a cell its exchange with itself and the size correction then make its level too deep, so that isn't settled. In our tests such acceptors came out 0.15 to 0.35 eV deeper than measured.", "A charge of +1 isn't counted, since its last carriers are probably the band's own, which only so small a cell holds near the defect.", "As the Fermi level rises through the gap, the defect's charge seems to go from +1 to 0, then −1, then −2, then −3. (+1/0) isn't settled, and came out 0.06 eV above the valence-band top and 1.35 eV below the conduction-band bottom. (0/−1) isn't settled, and came out 0.56 eV above the valence-band top and 0.84 eV below the conduction-band bottom. (−1/−2) lies 1.01 eV above the valence-band top and 0.39 eV below the conduction-band bottom. (−2/−3) lies 1.15 eV above the valence-band top and 0.25 eV below the conduction-band bottom.", "Counting from the valence-band top, the study from r²SCAN's energies, in the same gap, has (0/−1) at 0.41 eV; (−1/−2) at 0.99 eV; (−2/−3) at 1.13 eV.", "At a charge of +1, it has 3 Zr at 2.07 to 2.45 Å and 3 Pt at 2.78 to 2.83 Å, where Sb had 4 Pt at 2.74 Å and 6 Zr at 3.15 to 3.21 Å (of which 3 Zr are now 4.13 to 4.26 Å away and 1 Pt is now 4.19 Å away), and lies 1.4 Å off the site. At a charge of 0, with one unpaired electron and 64% of the atoms' spin on four Zr and one Pt, it has 3 Zr at 2.09 to 3.08 Å and 1 Pt at 2.41 Å, where Sb had 4 Pt at 2.74 Å and 6 Zr at 3.15 to 3.21 Å (of which 3 Zr are now 3.93 to 4.31 Å away and 3 Pt are now 2.97 to 4.18 Å away), and lies 1.5 Å off the site. At a charge of −1, it has 3 Zr at 2.07 to 3.16 Å and 1 Pt at 2.34 Å, where Sb had 4 Pt at 2.74 Å and 6 Zr at 3.15 to 3.21 Å (of which 3 Zr are now 3.93 to 4.40 Å away and 3 Pt are now 3.01 to 4.22 Å away), and lies 1.6 Å off the site. At a charge of −2, with one unpaired electron and 63% of the atoms' spin on four Zr and one Pt, it has 3 Zr at 2.06 to 3.08 Å and 1 Pt at 2.33 Å, where Sb had 4 Pt at 2.74 Å and 6 Zr at 3.15 to 3.21 Å (of which 3 Zr are now 3.96 to 4.39 Å away and 3 Pt are now 3.05 to 4.24 Å away), and lies 1.6 Å off the site. At a charge of −3, it has 3 Zr at 2.08 to 2.83 Å and 1 Pt at 2.35 Å, where Sb had 4 Pt at 2.74 Å and 6 Zr at 3.15 to 3.21 Å (of which 3 Zr are now 3.92 to 4.54 Å away and 3 Pt are now 3.12 to 4.32 Å away), and lies 1.7 Å off the site.", "At a charge of +1 and 0 a carrier has a wide orbital, which in so small a cell gains up to 0.11 eV too much by exchange with itself, so it may be bound that much less.", "This method has missed carriers that trap themselves on low-spin Co in its oxides, so it may miss one on Pt here, and a level near a band edge may in truth be deeper. That near the conduction-band bottom, and at so high a charge, (−2/−3) may not lie in the gap at all, given the error of the correction for the cell's size.", "The charge −2 is stable by only 0.07 eV, which is within this method's error, so it may not be stable at all."], "on_the_method": {"known_error": "Twenty donors' levels were 0.13 eV from measured ones on average, but the eight deeper than 0.1 eV were 0.3 off and the worst 1.2."}}, "run_times": {"this_property": ["Our DFT code, r²SCAN single point (12 atoms, 36 k-points): 10 s on 4 vCPUs (AMD EPYC).", "Our DFT code, HSE06 single point with band energies (12 atoms, 75 k-points, bands at 2 k-points): 2.3 min on 16 vCPUs (AMD EPYC).", "Our DFT code, r²SCAN single point with band energies (12 atoms, 75 k-points, bands at 4 k-points): 13 s on 4 vCPUs (AMD EPYC).", "Our DFT code, r²SCAN DFPT Γ-point phonons, permittivity and Born charges with their ground state (12 atoms, 5×5×5 k-mesh, further k-points of its own for the field's response): 69 s on 16 vCPUs (AMD EPYC).", "pydefect, finite-size charge corrections, 31 runs: 2 to 3 s each on 4 vCPUs, summing to 67 s.", "Its runs, timed or not, include those on the perfect crystal, and the semilocal search for the defect's structures."]}}